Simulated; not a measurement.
{"property": "binding of a point defect to a dislocation", "host": "Si", "host_structure": "diamond-cubic", "dislocation": "90° Shockley partial", "burgers_vector": "1/6⟨112⟩, 2.22 Å long", "line": "⟨110⟩", "glide_plane": "{111}", "form": "glide set, with the single-period reconstruction, which in r²SCAN lies 0.06 eV/Å above the lowest form found", "defect": "interstitial Zn", "series": ["Interstitials at the 90° Shockley partial (single period) in Si, by defect", "Interstitial Zn at the dislocations of Si, by dislocation", "Interstitial Zn at the 90° Shockley partial (single period) in diamond-cubic elements, by host"], "definition": "The defect's energy in the perfect crystal less that at its best place found at the core, each over the same cell without it, so that a positive value means attraction. The defect is defined by the atoms added and removed, and may take any shape. The main value has the Fermi level at the middle of each method's own gap, and on each side the charge that HSE06 makes stable there, among those found. The cores' own bands keep their filling.", "cell": "A periodic cell of 576 atoms, 15.4 Å long along the line, has two straight dislocations of opposite sign, joined by a ribbon of intrinsic stacking fault. Each lies 19 Å from the nearest other, and the cell was strained to cancel its mean stress, except along the line. One dislocation takes the defect.", "method": "Plane-wave PAW DFT in our DFT code, at 0 K, with no vibrations or spin–orbit coupling. Every run has a cutoff of 330 eV (the middle of its fade, and below the program's default for many elements) and Gaussian smearing of 0.01 eV. r²SCAN relaxed the structures, at its own lattice. The values in HSE06 and a dielectric-dependent r²SCAN hybrid (8.5% exact exchange, which is 1/ε∞ in r²SCAN) are single points on those. Each supercell's energy follows our DFT code's search for lower electronic states, magnetic ones included. The reference is a perfect supercell of 576 atoms with the same length along the line. Forces are under 0.02 eV/Å, at the k-point (¼, ¼, ¼). Charged cells have Kumagai and Oba's correction, with r²SCAN's static permittivity (a mean of 11.7), and the two cells are aligned by the potential at the atoms farthest from the cores. A charge counts only where our own test finds its carriers bound to the defect, and not spread through the cell or along a core. A carrier that only a hybrid's own relaxation would trap is missed.", "search": "At the core the learned potential PET-MAD made 96 relaxations, from unlike hollows and other places and from random leaps. At each charge of the main search another learned potential relaxed 76 starts. In 168 more in all, the interstitial had changed places with a near atom. DFT relaxed 24 structures: the lowest of those, and at other charges its own lowest. The perfect crystal was searched likewise, with 6 in DFT.", "known_errors": "This kind of calculation missed its small check against measurements. In Si, r²SCAN binds neutral O 44% and neutral B 90% more strongly than measured, and neutral Au 53% more weakly, though measurements average over sites. A weaker check of sites, mostly against images of nitride alloys, passed with 9 of 10: in eight cases in GaN, AlN and diamond (four from one experiment) r²SCAN puts the solute on the observed side of the core, as its size alone would, and in GaN it picks the dislocation that gathers more Al, but not the one that gathers more Mg. Binding energies in other hosts, and the charge levels, are unchecked. In 15 repeats, a cell with 1.8 times the atoms changed r²SCAN's binding by 0.025 eV (3%) on average, and by up to 0.08 eV (20%) for a charged dopant in GaAs. In 5, a longer line changed it by 0.016 eV (1%) on average. In 29 random cases, two searches from different seeds, one twice as wide and neither with exchanges of atoms, gave main values within 0.05 eV in 25. For a vacancy and an interstitial in SiC they differed by 0.6 and 0.7 eV (19 and 66%). In 6 cases the energy at some charge differed by over 0.1 eV, so the other charges and the levels are less sure. On 67 bindings in 14 semiconductors, r²SCAN in VASP differed by 0.024 eV (2%) on average, and at most by 0.18 eV (43%), for Cu in InP. That leaves out five in which VASP ended in another spin state, and those in which it gave no value. In 58 tests of r²SCAN, PBEsol and RPBE on small cells, these settings gave forces within 0.5% of those at 600 eV with the default cores.", "doubts": ["Some of these results are doubtful; see the notes after them."], "charge": {"at_the_core": 0, "in_the_perfect_crystal": 1}, "binding_energy_eV": {"r²SCAN": 0.99, "HSE06": 0.89, "dielectric-dependent r²SCAN hybrid": 1.02}, "agreement": "All find attraction. They span 0.13 eV, or 13% of their mean size.", "by_charge": {"+2": {"r²SCAN at the core": "9 Si at 2.45–3.05 Å, 0.0 μB", "r²SCAN in the perfect crystal": "10 Si at 2.46–2.77 Å, 0.0 μB", "binding_eV": {"r²SCAN": 0.65, "HSE06": 0.6}}, "+1": {"r²SCAN at the core": "9 Si at 2.54–3.01 Å, 1.0 μB", "r²SCAN in the perfect crystal": "10 Si at 2.46–2.76 Å, 1.0 μB", "binding_eV": {"r²SCAN": 0.72, "HSE06": 0.79}}, "0": {"r²SCAN at the core": "4 Si at 2.29–2.50 Å, 0.0 μB", "r²SCAN in the perfect crystal": "10 Si at 2.45–2.76 Å, 0.0 μB", "binding_eV": {"r²SCAN": 1.0, "HSE06": 1.05}}, "−2": {"r²SCAN at the core": "leaves electrons in a band", "r²SCAN in the perfect crystal": "not calculated"}}, "charge_levels": {"about": "Transitions between the charges that count, in eV above the perfect crystal's valence edge, so with no shallow, hydrogen-like ones. HSE06 has only the charges that r²SCAN makes stable in or near its gap, at the core or in the crystal. The core's are given only within the window in which the clean core stays neutral, as judged by the clean array's bands and by opening a bond to trap two carriers.", "r²SCAN": {"crystal's_gap": 0.77, "in_the_perfect_crystal": {"+2/+1": 0.03, "+1/0": 0.4}, "window": [0.08, 0.59], "at_the_core": {"+1/0": 0.12}, "binding_eV_with_the_Fermi_level_at_the_window's_ends": [0.72, 1.0]}, "HSE06": {"crystal's_gap": 1.15, "in_the_perfect_crystal": {"+2/+1": 0.34, "+1/0": 0.74}, "window": [0.1, 0.98], "at_the_core": {"+2/+1": 0.15, "+1/0": 0.48}, "binding_eV_with_the_Fermi_level_at_the_window's_ends": [0.6, 1.05]}}, "by_place": {"about": "r²SCAN's binding at each unlike place that it relaxed, with the charge +2 there and in the perfect crystal. It leaves out 4 where the defect didn't hold that charge or the other dislocation changed, which may be lower.", "columns": ["x from the core's middle (Å)", "y", "the clean site's volume (% over the crystal's)", "nearest atoms", "binding (eV)"], "rows": [[0.4, -0.7, -0.5, "9 Si at 2.45–3.05 Å", 0.65], [3.1, -0.6, -0.6, "6 Si at 2.38–2.73 Å", 0.59], [-0.6, 4.3, 4.8, "10 Si at 2.49–2.97 Å", 0.12]]}, "structures_in_r²SCAN": {"about": "Of the main states. Atoms are given in Å from the guest, with z along the line, and at the core y normal to {111}. The crystal's nearest neighbours are 2.36 Å apart. An interstitial's clean site is the six nearest atoms of the clean cell. A Löwdin charge depends on its basis, and suits only a comparison of the two places.", "clean_core": {"period_ang": 3.85, "in_7.70_ang_of_line": {"rings_of_3_4_5_or_7_atoms": {"5": 2, "7": 6}, "atoms_without_their_four_usual_neighbours": {}}, "shortest_and_longest_bonds_ang": {"Si–Si": [2.31, 2.45]}, "least_and_greatest_bond_angle_deg": [97, 134]}, "at_the_core": {"ang_from_the_core's_middle": 2.8, "side": "level with its middle", "clean_site's_Voronoi_volume_percent_over_the_crystal's": 0.6, "electron's_potential_energy_at_the_clean_site_over_the_far_atoms'_eV": -0.1, "nearest_atoms": "4 Si at 2.29–2.50 Å", "host_atoms_that_moved_over_0.3_bonds": 4, "Lowdin_charge_e": 1.25, "moment_added_to_the_cell_muB": 0.0, "atoms": ["Zn 0.00 0.00 0.00", "Si 2.17 -0.49 -0.53", "Si -2.06 0.68 -0.77", "Si -0.28 -0.51 2.23", "Si -0.89 -0.45 -2.30", "Si -1.20 2.86 -0.53", "Si -0.87 -2.72 1.54", "Si 3.03 0.41 1.44", "Si 0.11 -3.54 -0.44", "Si 2.31 -2.81 -0.51", "Si 1.21 3.44 -0.50", "Si 1.87 -0.54 3.23", "Si -0.96 -2.78 -2.37", "Si 3.02 0.48 -2.44", "Si 2.45 2.73 1.43", "Si -1.79 0.47 3.65", "Si -4.09 -0.36 -0.61"]}, "in_the_perfect_crystal": {"nearest_atoms": "10 Si at 2.46–2.76 Å", "host_atoms_that_moved_over_0.3_bonds": 0, "Lowdin_charge_e": 1.24, "moment_added_to_the_cell_muB": 1.0, "guest's_Hirshfeld_moment_muB": 0.15, "charge_correction_eV": 0.07, "atoms": ["Zn 0.00 0.00 0.00", "Si 1.16 -0.82 -2.01", "Si 1.16 -0.82 2.01", "Si -2.32 -0.82 0.00", "Si 0.00 2.46 0.00", "Si -1.13 -1.59 -1.95", "Si 1.13 1.60 -1.95", "Si 2.25 -1.59 0.00", "Si -1.13 -1.59 1.95", "Si 1.13 1.60 1.95", "Si -2.26 1.60 0.00"]}}, "notes_on_the_results": {"doubts": ["With the guest taken out again, the dislocation relaxed up to 0.42 eV below the clean cell in r²SCAN. In every method such a fall is taken off the binding of each state whose core has changed in that way, which for the main one is 0.33 eV in r²SCAN, 0.33 eV in HSE06 and 0.34 eV in the dielectric-dependent r²SCAN hybrid. A state that is only about halfway there is unsure by the whole fall, and a level includes any difference between its two charges' falls."]}, "run_times": ["r²SCAN relaxation of the host alone in the dipole's cell, with a search for lower electronic states, in our DFT code (576 atoms): 340 s on 32 vCPUs (AMD EPYC).", "a search of a defect's sites and shapes, with the learned potential PET-MAD, 2 runs (576 atoms): 357 to 482 s each on 16 vCPUs (AMD EPYC).", "r²SCAN relaxation of the defect in the dipole's cell, with a search for lower electronic states, in our DFT code, 24 runs (577 atoms): 26 to 195 s each on one H100.", "relaxations with a learned potential, and not DFT, 14 runs (577 atoms): 4 to 19 s each on one shared H100.", "r²SCAN relaxation of the host after the guest has left, in the dipole's cell, with a search for lower electronic states, in our DFT code, 6 runs (576 atoms): 24 to 33 s each on one H100.", "HSE06 single point of the defect in the dipole's cell, with a search for lower electronic states, in our DFT code, 3 runs (577 atoms): 47 to 51 s each on one H100.", "HSE06 single point of the host alone in the dipole's cell, with a search for lower electronic states, in our DFT code (576 atoms): 47 s on one H200.", "HSE06 single point of the host after the guest has left, in the dipole's cell, with a search for lower electronic states, in our DFT code, 3 runs (576 atoms): 45 to 47 s each on one H100.", "r²SCAN relaxation of carriers that the clean core traps, in the dipole's cell, with a search for lower electronic states, in our DFT code, 2 runs (576 atoms): 328 to 1,663 s each on 32 vCPUs (AMD EPYC).", "dielectric-dependent r²SCAN hybrid single point of the defect in the dipole's cell, with a search for lower electronic states, in our DFT code (577 atoms): 63 s on one H100.", "dielectric-dependent r²SCAN hybrid single point of the host alone in the dipole's cell, with a search for lower electronic states, in our DFT code (576 atoms): 59 s on one H200.", "dielectric-dependent r²SCAN hybrid single point of the host after the guest has left, in the dipole's cell, with a search for lower electronic states, in our DFT code (576 atoms): 63 s on one H100.", "r²SCAN relaxation of the host alone in the perfect supercell, with a search for lower electronic states, in our DFT code (576 atoms): 321 s on 32 vCPUs (AMD EPYC).", "r²SCAN relaxation of the defect in the perfect supercell, with a search for lower electronic states, in our DFT code, 6 runs (577 atoms): 332 to 1,113 s each on 32 vCPUs (AMD EPYC, Intel Xeon).", "HSE06 single point of the defect in the perfect supercell, with a search for lower electronic states, in our DFT code, 3 runs (577 atoms): 46 to 49 s each on one H100.", "HSE06 single point of the host alone in the perfect supercell, with a search for lower electronic states, in our DFT code (576 atoms): 47 s on one H100.", "dielectric-dependent r²SCAN hybrid single point of the defect in the perfect supercell, with a search for lower electronic states, in our DFT code (577 atoms): 61 s on one H100.", "dielectric-dependent r²SCAN hybrid single point of the host alone in the perfect supercell, with a search for lower electronic states, in our DFT code (576 atoms): 56 s on one H200."]}